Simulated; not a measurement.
{"formula": "SrCaO2", "space_group": "R-3m", "property": "elastic stiffness", "method": {"name": "r²SCAN, from the stresses under strains of about 1% with the atoms relaxed, at 0 K", "program": "dft", "known_error": "In our tests of r²SCAN on semiconductors and insulators without moments, the bulk modulus was typically 6% from the measured one (167 crystals), and the shear modulus 4%, mostly too high (57)."}, "notes": ["The constants are the independent ones, in Voigt's notation, with x along a and y in the plane of a and b.", "The first three moduli are a polycrystal's, as Hill's means of Reuss's and Voigt's bounds, and they give the sound speeds and the Debye temperature. The hydrostatic bulk modulus is a single crystal's, in the limit of zero pressure. The minimum conductivity is Cahill's estimate of what vibrations alone would carry in the same solid fully disordered, at high temperature, and isn't the crystal's.", "An elastically stable crystal can still have unstable vibrations.", "The remaining notes are on the crystal's structure and ground state.", "The gap in r²SCAN is typically 20 to 30% too narrow, by our tests."], "caution": "The crystal's structure or ground state is in some doubt; see the notes after the results.", "values": {"bulk_modulus_GPa": 104, "shear_modulus_GPa": 67.7, "young_modulus_GPa": 167, "poisson_ratio": 0.23, "elastically_stable": true, "elastic_constants_GPa": {"C11": 189, "C12": 59.1, "C13": 60.3, "C33": 195, "C44": 71.7, "C14": 3.2}, "density_g_per_cm3": 4.3, "hydrostatic_bulk_modulus_GPa": 104, "bulk_modulus_bounds_GPa": [104, 104], "shear_modulus_bounds_GPa": [67.6, 67.9], "universal_anisotropy_index": 0.02, "bulk_over_shear_modulus": 1.53, "young_moduli_along_x_y_z_GPa": [160, 160, 166], "linear_compressibilities_along_x_y_z_per_TPa": [3.28, 3.28, 3.1], "longitudinal_sound_speed_km_per_s": 6.72, "transverse_sound_speed_km_per_s": 3.97, "mean_sound_speed_km_per_s": 4.4, "debye_temperature_K": 526, "minimum_lattice_thermal_conductivity_W_per_m_K": 1.3}, "structure": {"cell": {"a": 3.517, "c": 17.289}, "sites": [["Sr", "3a", 0, 0, 0], ["Ca", "3b", 0, 0, 0.5], ["O", "6c", 0, 0, 0.2452]], "relaxed_in": "r²SCAN", "starting_structure": "a calculated one from the Alexandria database"}, "ground_state": {"method": "r²SCAN", "program": "dft", "energy_above_hull_meV_per_atom": 28, "magnetic_order": "none"}, "notes_on_the_results": {"notes": ["The remaining notes are on the crystal's structure and ground state.", "Learned potentials relaxed some other structures of this formula and put them higher, and DFT didn't calculate them, so one may still be lower."]}, "run_times": {"this_property": ["r²SCAN relaxation in a fixed cell for the elastic constants, 4 runs (4 atoms, 256 k-points, 3 steps): 5 to 10 s each on 4 vCPUs (AMD EPYC), summing to 29 s."]}}